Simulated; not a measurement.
{"formula": "NpHS", "space_group": "P-6m2", "property": "effective masses", "method": {"name": "r²SCAN without spin–orbit coupling or phonons, as the bare bands' conductivity masses, averaged over each edge's carriers at 300 K", "program": "The DFT code and BoltzTraP2 26.3.1", "known_error": "We have no test on magnets or on f bands, whose masses depend strongly on the functional."}, "notes": ["A carrier's mass is the harmonic mean over directions.", "The distance to the next band is the least at one k-point, among the states within 0.1 eV of the edge.", "The masses are averaged over magnetic domains.", "The moments are held in their order, which a real crystal may have lost at 300 K. Another order, even of nearly the same energy, can halve or double a heavy mass.", "The magnetic cell is 4 times as large as the crystal's primitive cell. That folds the bands, so the next band can be the same one, brought from another wavevector.", "In reality an actinide's 5f bands are much changed by spin–orbit coupling and by correlation, which are left out, so the figures for any edge that is made of them are only a rough guide.", "The remaining notes are on the crystal's structure and ground state.", "A partly filled 5f shell has several states in r²SCAN, and a calculation can end in one that is up to 0.1 eV per atom above the lowest, with another gap and another ranking of the magnetic orders.", "The ground state's moments on neptunium are the spins alone, without the orbital moments that spin–orbit coupling brings. The real moments on neptunium, and their order, may be quite different, or they may vanish.", "r²SCAN puts the filled 5f levels of neptunium too high and the empty ones too low, so the real gap may be much wider than r²SCAN's.", "With spin–orbit coupling a gap in r²SCAN is usually too narrow, so it needn't be nearer the real one than the gap without.", "r²SCAN can choose the wrong magnetic order, or give one to a crystal that really has none."], "caution": "Some of these results are doubtful; see the notes after them.", "structure": {"cell": {"a": 3.871, "c": 3.837}, "sites": [["Np", "1a", 0, 0, 0], ["H", "1c", "1/3", "2/3", 0], ["S", "1f", "2/3", "1/3", 0.5]], "relaxed_in": "r²SCAN", "starting_structure": "a calculated one, made by putting other elements into a structure from the Materials Project or the Crystallography Open Database and relaxing it with the learned potential PET-OMat"}, "values": {"electron_mass_mₑ": 0.33, "electron_masses_by_direction_mₑ": {"in the ab plane": 0.59, "along c": 0.18}, "electron_density_of_states_mass_mₑ": 0.35, "effective_density_of_conduction_states_at_300_K_per_cm3": 5.3e+18, "distance_to_the_next_conduction_band_of_its_spin_eV": 0.62, "hole_mass_mₑ": 0.96, "hole_masses_by_direction_mₑ": {"in the ab plane": 5.2, "along c": 0.37}, "hole_density_of_states_mass_mₑ": 1.9, "effective_density_of_valence_states_at_300_K_per_cm3": 6.8e+19, "distance_to_the_next_valence_band_of_its_spin_eV": 0.17}, "ground_state": {"method": "r²SCAN", "program": "dft", "energy_above_hull_meV_per_atom": 0, "magnetic_order": "antiferromagnetic", "kind_of_order_is_decided_in_this_method": false}, "notes_on_the_results": {"notes": ["Spin–orbit coupling, which is left out, takes much of r²SCAN's gap, so the real masses may be far from these, and even several times lighter.", "The gap of these bands, 0.12 eV, is well under HSE06's, 1.01, so a light band's mass is probably too light.", "The remaining notes are on the crystal's structure and ground state.", "In its magnetic order, a distortion strains the crystal by up to 0.2% and shifts atoms by up to 0.03 Å, which is averaged out in the structure that is given.", "Its orders lie further apart than couplings of spins could put them, mostly by their fillings of the 5f orbitals, so the order is in doubt."]}, "run_times": {"this_property": ["r²SCAN single point with band energies, 6 runs (12 atoms, 200 k-points, spin-polarised): from 27 s (bands at 60 k-points) to 57 s (bands at 320 k-points) on 16 vCPUs (AMD EPYC), summing to 4.6 min.", "BoltzTraP2, band interpolation and Boltzmann transport (12 atoms, 14 bands, 682 irreducible k-points): 29 s on 4 vCPUs (AMD EPYC).", "Together these used 76 vCPU-minutes."]}}